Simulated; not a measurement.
{"formula": "CaIrSiO6", "space_group": "P-31c", "property": "band gap and magnetic moments under pressure", "method": {"name": "r²SCAN, from cells of slightly less and more volume with the shape and atoms relaxed, at 0 K", "program": "dft", "known_error": "In our tests of r²SCAN on nine mostly stiff crystals without moments, the gap's dE/d ln V was on average 1.0 eV from the measured one and its dE/dP 7 meV per GPa, though a soft crystal's error per GPa can be many times that, and those tests say nothing of a magnet's slopes."}, "notes": ["The slopes leave out spin–orbit coupling, which can change them.", "The remaining notes are on the crystal's structure and ground state.", "The magnetic orders were compared without spin–orbit coupling, which is strong on Ir, and can change which is lowest.", "r²SCAN can choose the wrong magnetic order, or give one to a crystal that really has none."], "caution": "Some of these results are doubtful; see the notes after them.", "structure": {"cell": {"a": 4.924, "c": 10.038}, "sites": [["Ca", "2b", 0, 0, 0], ["Ir", "2c", "1/3", "2/3", 0.25], ["Si", "2d", "2/3", "1/3", 0.25], ["O", "12i", 0.0218, 0.3805, 0.65]], "relaxed_in": "r²SCAN", "starting_structure": "a calculated one from the Alexandria database"}, "values": {"gap_slope_with_pressure_meV_per_GPa": -4.3, "gap_slope_with_log_volume_eV": 0.51, "least_direct_gap_slope_with_log_volume_eV": -0.01, "log_moment_slope_with_log_volume": 0.06, "hydrostatic_bulk_modulus_GPa": 118}, "ground_state": {"method": "r²SCAN", "program": "dft", "energy_above_hull_meV_per_atom": 73, "band_gap_eV": 0.53, "band_gap_with_spin_orbit_eV": 0.5, "magnetic_order": "antiferromagnetic", "kind_of_order_is_decided_in_this_method": false}, "notes_on_the_results": {"notes": ["With 2% less and more volume (steps of 0.02 in ln V), and the shape and atoms relaxed, in the same magnetic order, the pressure changes by +2.47 and −2.25 GPa, which is a bulk modulus of 118 GPa. Each 1% of volume changes a by 0.16% and c by 0.68%.", "The r²SCAN gap changes by −11 meV when squeezed and by +10 meV when stretched, so dE/d ln V is 0.51 eV and dE/dP is −4.3 meV per GPa.", "The least direct gap changes by 0 meV when squeezed and by −1 meV when stretched, so its dE/d ln V is −0.01 eV and its dE/dP is 0.1 meV per GPa.", "The integral of the spin density's size, which is 0.31 μB per atom, changes by −0.12% when squeezed and by +0.12% when stretched, so d ln m/d ln V is 0.06.", "A slope of under 1 eV in the volume is within the method's error, so even its sign is unsure.", "The remaining notes are on the crystal's structure and ground state.", "The magnetic order is undecided, since the states that were compared may fill their orbitals differently.", "Without a U, the gap in r²SCAN of a compound with moments on an open d shell can be several times too narrow."]}, "run_times": {"this_property": ["r²SCAN relaxation in a fixed cell, 7 runs (36 atoms, 96 k-points, spin-polarised): from 29 s (3 steps) to 1.7 min (5 steps) on 16 vCPUs, summing to 7.4 min.", "r²SCAN single point with band energies, 3 runs (36 atoms, 96 k-points, bands at 63 k-points, spin-polarised): 41 to 98 s each on 16 vCPUs, summing to 3.7 min.", "Together these used 2.9 vCPU-hours."]}}